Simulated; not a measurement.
{"formula": "Tl4CdI6", "space_group": "P4/mnc", "property": "relaxed structure and ground state", "method": {"name": "rev-vdW-DF2", "program": "VASP 6.6.1", "in_general": "The crystal is relaxed with density functional theory in VASP, a plane-wave PAW code, using rev-vdW-DF2, a nonlocal van der Waals functional, with spin. DFT starts from a learned potential's guess (PET-MAD or PET-OMat) where that lies near the starting structure, and from the starting structure too where the guess goes far. A few collinear magnetic orders are tried wherever a moment survives, and the relaxation keeps the starting symmetry unless such an order lowers it. All this is at 0 K, for perfectly ordered crystals, without zero-point energy, spin–orbit coupling or a Hubbard U. VASP gives the energies, forces and stresses, and our own optimiser moves the atoms and the cell, with the stress corrected for the finite cutoff.", "caveats": ["Spin–orbit coupling, which is left out, may narrow this gap. In our tests on 202 insulators with thallium, pooled over methods from PBE and r²SCAN to hybrids and G₀W₀, it took 0.15 eV off the gap in the median, and up to 1.0."]}, "values": {"volume_Å3_per_atom": 37.02, "density_g_per_cm3": 6.9, "formation_energy_eV_per_atom": -0.638, "band_gap_eV": 1.93, "least_direct_gap_eV": 1.93, "magnetic_order": "none"}, "structure": {"cell": {"a": 9.176, "c": 9.672}, "sites": [["Tl", "8g", 0.1477, 0.6477, 0.25], ["Cd", "2a", 0, 0, 0], ["I", "4e", 0, 0, 0.2952], ["I", "8h", 0.1394, 0.3137, 0]], "relaxed_in": "rev-vdW-DF2", "starting_structure": "a measured one from the Crystallography Open Database", "before_relaxation": {"space_group": "P4/mnc", "cell": {"a": 9.229, "c": 9.605}, "sites": [["Tl", "8g", 0.1466, 0.6466, 0.25], ["Cd", "2a", 0, 0, 0], ["I", "4e", 0, 0, 0.289], ["I", "8h", 0.1411, 0.3157, 0]]}}, "measured": ["Measured at an unlisted temperature: a = 9.229 Å and c = 9.605 Å (Wang et al., Crystal Growth & Design, 2014; COD 4510234). The relaxed volume is 0.5% smaller. In the measured cell, the relaxed fractional coordinates put every atom within 0.06 Å of its measured place."], "notes_on_the_results": {"notes": ["Relaxed Tl₄CdI₆: space group P4/mnc, 22 atoms in the primitive cell, 37.02 Å³ per atom, 6.90 g/cm³", "Neighbours: Tl has 8 I at 3.46 to 3.90 Å and 1 Tl at 3.83 Å. Cd has 6 I (2 at 2.86 and 4 at 3.15 Å) [CdI₆ octahedron, uneven bonds]. I1 has 1 Cd at 2.86 Å and 4 Tl at 3.53 Å. I2 has 1 Cd at 3.15 Å and 6 Tl (2 at 3.46, 2 at 3.59 and 2 at 3.90 Å).", "Formation energy: −0.638 eV per atom, from hcp Tl (space group P6_3/mmc), hcp Cd (space group P6_3/mmc) and solid I₂ (space group Cmce).", "Magnetism: no moments survive from a start with parallel spins.", "Band gap (rev-vdW-DF2): 1.93 eV, direct, at Γ. Spin–orbit coupling, which is left out, may narrow this gap. In our tests on 202 insulators with thallium, pooled over methods from PBE and r²SCAN to hybrids and G₀W₀, it took 0.15 eV off the gap in the median, and up to 1.0."]}, "run_times": {"this_calculation": ["VASP, rev-vdW-DF2 single point (22 atoms, 8 k-points, spin-polarised, light settings): 88 s on 32 vCPUs (AMD EPYC).", "The learned potential PET-OMat, finite-difference Hessian to precondition DFT's relaxation, 2 runs (22 atoms): 9 s each on 4 vCPUs (Intel Xeon).", "VASP, rev-vdW-DF2 relaxation, 2 runs (22 atoms): 6.0 min (36 k-points, 3 steps) and 6.3 min (8 k-points, 5 steps) on 32 vCPUs (AMD EPYC).", "VASP, rev-vdW-DF2 single point with band energies (22 atoms, 3×3×3 k-mesh, bands at 57 k-points): 7.6 min on 32 vCPUs (AMD EPYC).", "Together these used 11 vCPU-hours."]}}